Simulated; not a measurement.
{"formula": "Rb8Sb2Se", "space_group": "Immm", "property": "orbital make-up of the electronic states", "method": {"name": "r²SCAN+rVV10, with Löwdin's projections of the states", "program": "our DFT code", "known_error": "In our tests on 61 crystals, our DFT code and VASP agreed within 0.05 eV on a centre and 1 point on a share nine times in ten, but another choice of orbitals often changes a share by 10 to 60% of itself, and typically moves a centre by 0.1 eV, or by 0.3 for an early metal's d and 0.7 for a metal's p."}, "notes": ["Our DFT code projects the states on free atoms' orbitals, made orthogonal by Löwdin's method, and our own script averages over energy, so counts and shares are approximate.", "A shell's centre is the mean energy of the middle 80% of its filled states, over all its element's atoms, and its marks are the means around their 10% and 90% points. Its count includes its share of the bonds, so a formally empty shell has one too.", "Energies are from the valence-band top, and states are counted down to −17 eV. A shell may have gaps between its marks, so its centre is a mean and needn't be a level. Weight in a distant band can pull a mark far out, and the centre too.", "The shares of the highest filled and the lowest empty state are means over any states that are degenerate with them. Those within 0.3 eV can differ, since a flatter band nearby can outweigh that state.", "These states are calculated without spin–orbit coupling, which would split Rb 4p, Sb 5p and Se 4p.", "The remaining notes are on the crystal's structure and ground state.", "Without spin–orbit coupling, a narrow gap in r²SCAN+rVV10 of a compound of Sb, Te, Hg or Tl can be too wide as well as too narrow."], "caution": "Some of these results are doubtful; see the notes after them.", "values": {"filled_shells": {"Rb 4p": {"electrons_per_atom": 6.0, "centre_eV": -12.38, "lower_mark_eV": -12.9, "upper_mark_eV": -12.0}, "Sb 5s": {"electrons_per_atom": 1.8, "centre_eV": -7.22, "lower_mark_eV": -7.3, "upper_mark_eV": -7.2}, "Sb 5p": {"electrons_per_atom": 4.8, "centre_eV": -0.37, "lower_mark_eV": -0.8, "upper_mark_eV": -0.1}, "Se 4p": {"electrons_per_atom": 5.4, "centre_eV": -1.93, "lower_mark_eV": -2.1, "upper_mark_eV": -1.7}}, "shares_within_0.3_eV_of_the_valence_band_top_percent": {"Sb 5p": 89, "the rest": 11}, "shares_within_0.3_eV_of_the_conduction_band_bottom_percent": {"Sb 5s": 13, "Sb 5p": 11, "Se 4p": 1, "the rest": 75}, "shares_of_the_highest_filled_state_percent": {"Sb 5p": 94, "the rest": 6}, "shares_of_the_lowest_empty_state_percent": {"Sb 5s": 15, "Sb 5p": 3, "the rest": 81}}, "structure": {"cell": {"a": 6.119, "b": 8.286, "c": 18.521}, "sites": [["Rb", "4g", 0, 0.2593, 0], ["Rb", "4i", 0, 0, 0.195], ["Rb", "8l", 0, 0.2448, 0.3562], ["Sb", "4j", 0.5, 0, 0.3228], ["Se", "2b", 0, 0.5, 0.5]], "relaxed_in": "r²SCAN+rVV10", "starting_structure": "a calculated one from the Alexandria database"}, "ground_state": {"method": "r²SCAN+rVV10", "program": "our DFT code", "energy_above_hull_meV_per_atom": 12, "magnetic_order": "none"}, "notes_on_the_results": {"notes": ["The highest energy at which Rb 4p holds most of the states is −11.92 eV, and the next band begins 0.40 eV above that.", "The rest of the states lies in shells that aren't named, such as most elements' outer s, or in no orbital, as between the atoms. At the conduction-band bottom it is so large that the named shells are a poor description. Most metals' empty p shells aren't projected on, so their neighbours' counts and shares take in part of that weight."]}, "run_times": {"this_property": ["Our DFT code, r²SCAN+rVV10 single point with density of states (11 atoms, 5×5×5 k-mesh, 10×10×10 k-mesh for the density of states): 88 s on 16 vCPUs (Intel Xeon)."]}}